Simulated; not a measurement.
{"formula": "Sr3CaMn2FeO10", "space_group": "I4mm", "property": "relaxed structure and formation energy", "method": {"name": "r²SCAN+U (U = 1.7 eV on Mn and 2.5 eV on Fe)", "program": "dft", "known_error": "On oxides and halides with a U in our tests, it missed measured formation enthalpies by 0.03 eV per atom and volumes by 1% on average. Its competing phases and elements may have used any of our builds. Put on one zero, their energies agreed within 0.13 meV per atom in nine of ten, but about one magnetic run in fifty ended in another state."}, "notes": ["A learned potential took the relaxation's first steps, and DFT finished it. No distortion of lower symmetry was looked for, except any that an order of spins or orbitals brings, so the crystal may be unstable against one.", "The hull is built from a list of measured and predicted phases of these elements, in the same method. Most of those were relaxed by a learned potential and then loosely by DFT, which in a few left the potential's cell as it was.", "The energies of the metals with a U, and of O₂, F₂ and Cl₂, each have a shift that is fitted to measured formation enthalpies.", "The states at the Fermi level are averaged over about 0.1 eV.", "A label such as Sr1 counts that element's sites, in the structure's order.", "The formation energy is relative to fcc Sr (ferromagnetic in r²SCAN, unlike the real metal; the moments lower that metal by about 8 meV per Sr atom), fcc Ca, Mn's fitted energy, Fe's fitted energy and O₂'s fitted energy.", "The relaxed crystal is itself among the listed phases, one from the Materials Project.", "r²SCAN+U can choose the wrong magnetic order, or give one to a crystal that really has none."], "caution": "Some of these results are doubtful; see the notes after them.", "values": {"formation_energy_eV_per_atom": -2.507, "energy_above_hull_meV_per_atom": 41, "band_gap_eV": 0.0, "states_at_fermi_level_per_eV_per_atom": 0.09, "unenhanced_sommerfeld_coefficient_mJ_per_K2_per_mol_of_atoms": 0.22, "density_g_per_cm3": 5.24, "volume_Å3_per_atom": 11.72, "magnetic_order": "ferromagnetic", "kind_of_order_is_decided_in_this_method": false, "net_moment_μB_per_formula_unit": 10.0, "dimensions_of_bonding": 3, "is_polar": true, "nearest_neighbours_Å": {"Fe–O": 1.88, "Mn–O": 1.9, "Sr–O": 2.51, "Ca–O": 2.63}, "neighbours": {"Sr1 and Sr3": "9 O at 2.51 to 2.69 Å", "Sr2": "12 O (4 at 2.69, 4 at 2.71 and 4 at 2.72 Å) [SrO₁₂ cuboctahedron]", "Ca": "12 O (4 at 2.63, 4 at 2.66 and 4 at 2.69 Å) [CaO₁₂ cuboctahedron]", "Mn1 and Mn2": "6 O at 1.90 to 1.96 Å [MnO₆ octahedron]", "Fe": "6 O (1 at 1.88, 4 at 1.90 and 1 at 1.92 Å) [FeO₆ octahedron]", "O1 and O4": "1 Mn at 1.90 Å and 5 Sr at 2.51 to 2.69 Å", "O2": "1 Fe at 1.92 Å, 1 Mn at 1.96 Å (Fe–O–Mn 180°) and 4 Sr at 2.69 Å", "O3": "1 Fe at 1.88 Å, 1 Mn at 1.90 Å (Fe–O–Mn 180°) and 4 Ca at 2.69 Å", "O5": "2 Mn at 1.90 Å (177° apart) and 4 Sr (2 at 2.59 and 2 at 2.71 Å)", "O6": "2 Fe at 1.90 Å (178° apart), 2 Ca at 2.63 Å and 2 Sr at 2.72 Å", "O7": "2 Mn at 1.90 Å (176° apart), 2 Sr at 2.60 Å and 2 Ca at 2.66 Å"}, "shortest_distances_of_other_pairs_Å": {"Sr–Mn": 3.19, "Ca–Fe": 3.26, "Sr–Fe": 3.3, "Ca–Mn": 3.31, "Sr–Ca": 3.64, "Sr–Sr": 3.7, "Mn–Fe": 3.78, "Ca–Ca": 3.8, "Mn–Mn": 3.8, "Fe–Fe": 3.8}, "lowest_mixture_of_other_formulas": [{"formula": "SrMnO3", "space_group": "C222_1", "share_of_atoms": 0.376, "formation_energy_eV_per_atom": -2.551, "structure_is_from": "the Materials Project"}, {"formula": "Sr4Fe3O10", "space_group": "I4/mmm", "share_of_atoms": 0.333, "formation_energy_eV_per_atom": -2.356, "structure_is_from": "Alexandria"}, {"formula": "Ca2MnO4", "space_group": "I4_1/acd", "share_of_atoms": 0.206, "formation_energy_eV_per_atom": -2.784, "structure_is_from": "the Materials Project"}, {"formula": "Sr7Mn4O15", "space_group": "P2_1/c", "share_of_atoms": 0.085, "formation_energy_eV_per_atom": -2.709, "structure_is_from": "the Materials Project"}], "energy_above_that_mixture_meV_per_atom": 41}, "structure": {"cell": {"a": 3.802, "c": 27.574}, "sites": [["Sr", "2a", 0, 0, 0], ["Sr", "2a", 0, 0, 0.134], ["Sr", "2a", 0, 0, 0.4023], ["Ca", "2a", 0, 0, 0.2701], ["Mn", "2a", 0, 0, 0.5624], ["Mn", "2a", 0, 0, 0.8401], ["Fe", "2a", 0, 0, 0.7032], ["O", "2a", 0, 0, 0.4935], ["O", "2a", 0, 0, 0.6334], ["O", "2a", 0, 0, 0.7714], ["O", "2a", 0, 0, 0.909], ["O", "4b", 0, 0.5, 0.0639], ["O", "4b", 0, 0.5, 0.2044], ["O", "4b", 0, 0.5, 0.3377]], "relaxed_in": "r²SCAN+U (U = 1.7 eV on Mn and 2.5 eV on Fe)", "before_relaxation": {"source": "a calculated one from the Materials Project", "space_group": "I4mm", "cell": {"a": 3.863, "c": 28.04}, "sites": [["Sr", "2a", 0, 0, 0], ["Sr", "2a", 0, 0, 0.1332], ["Sr", "2a", 0, 0, 0.4033], ["Ca", "2a", 0, 0, 0.2713], ["Mn", "2a", 0, 0, 0.5616], ["Mn", "2a", 0, 0, 0.8416], ["Fe", "2a", 0, 0, 0.703], ["O", "2a", 0, 0, 0.4926], ["O", "2a", 0, 0, 0.6323], ["O", "2a", 0, 0, 0.7724], ["O", "2a", 0, 0, 0.9104], ["O", "4b", 0, 0.5, 0.0634], ["O", "4b", 0, 0.5, 0.2041], ["O", "4b", 0, 0.5, 0.3386]]}}, "notes_on_the_results": {"notes": ["Through its 9 O, Sr1 shares faces with 5 Sr and 4 Mn, edges with 4 Sr, and corners with 8 Sr and 1 Mn. Through its 12 O, Sr2 shares faces with 5 Sr, 1 Ca, 4 Mn and 4 Fe, and corners with 8 Sr and 4 Ca. Through its 9 O, Sr3 shares faces with 4 Sr, 1 Ca and 4 Mn, edges with 4 Sr, and corners with 4 Sr, 4 Ca and 1 Mn. Through its 12 O, Ca shares faces with 2 Sr, 4 Ca, 4 Mn and 4 Fe, and corners with 8 Sr and 4 Ca. Through its 6 O, Mn1 shares faces with 8 Sr, and corners with 1 Sr, 4 Mn (Mn–O–Mn 177°) and 1 Fe. Through its 6 O, Mn2 shares faces with 4 Sr and 4 Ca, and corners with 1 Sr, 4 Mn (Mn–O–Mn 176°) and 1 Fe. Through its 6 O, Fe shares faces with 4 Sr and 4 Ca, and corners with 2 Mn and 4 Fe (Fe–O–Fe 178°).", "Another structure of this formula, one from the Materials Project in space group I4mm too but with its atoms arranged differently, lies 13 meV per atom below the crystal. That structure has a formation energy of −2.519 eV per atom and 11.7 Å³ per atom, and is listed with 17 atoms in its primitive cell. On its own mesh of k-points, that structure's gap is zero in r²SCAN+U (a full calculation may find another magnetic order, and a gap that differs by about 1 eV).", "The magnetic order is undecided, since the lowest states are too close to rank with confidence.", "The Fe ions lie on a symmetry axis and, by a rough count from the net moment, may have their d level partly filled, and no run started from a Jahn–Teller distortion that alternates from ion to ion. So r²SCAN+U could have missed a gap that needs such a distortion, or an order of the orbitals or charges.", "Occupations of the d shells' natural orbitals, out of 1 for each spin, with U = 2.5 eV on Fe and 1.7 eV on Mn: Mn1, majority 0.99 × 3, 0.51, 0.48 and minority 0.31, 0.29, 0.15 × 3; Mn2, majority 0.99 × 3, 0.50, 0.47 and minority 0.31, 0.29, 0.15 × 2, 0.14; Fe, majority 1.00 × 3, 0.85 × 2 and minority 0.31, 0.29, 0.18 × 2, 0.17.", "The electrons with a U may settle in several states, and this is the lowest that a search found in this cell.", "The crystal comes out as a metal with its U, which suits insulators: a U favours moments, and an order of charges or orbitals that would open a gap can be missed."]}, "run_times": {"relaxation_and_ground_state": ["The learned potential PET-OMat, first guess at the structure, which DFT may not use (17 atoms): 6 s on 4 vCPUs (AMD EPYC).", "r²SCAN+U single point, 22 runs (17 atoms, spin-polarised): from 13 s (49 k-points) to 47 s (144 k-points, light settings) on 4 vCPUs, summing to 11 min.", "r²SCAN+U single point, 19 runs (spin-polarised): from 16 s (34 atoms, 72 k-points, light settings) to 3.0 min (34 atoms, 324 k-points) on 16 vCPUs (AMD EPYC), summing to 11 min.", "r²SCAN+U search for the lowest filling of the orbitals, 2 runs (17 atoms, 25 k-points, spin-polarised, light settings): 38 s to 2.4 min each on 4 vCPUs.", "r²SCAN+U relaxation, 5 runs (spin-polarised): from 20 s (17 atoms, 200 k-points, 5 steps) to 1.9 min (34 atoms, 120 k-points, 6 steps) on 16 vCPUs (AMD EPYC), summing to 4.8 min.", "r²SCAN+U single point (17 atoms, 144 k-points, light settings): 38 s on 4 vCPUs (AMD EPYC).", "r²SCAN+U single point with band energies, 2 runs (17 atoms, 648 k-points, spin-polarised): 23 s (bands at 10 k-points) and 60 s (bands at 119 k-points) on 16 vCPUs.", "Together these used 5.5 vCPU-hours."]}}